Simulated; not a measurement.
{"formula": "LaMnO4", "space_group": "P2_1/c", "property": "lattice thermal conductivity", "of": {"temperature_K": 300}, "method": {"name": "the phonons' Boltzmann equation with three-phonon, four-phonon and isotope scattering but none by spins, and wave-like tunnelling between branches, on forces from r²SCAN+U", "program": "The DFT code, phono3py 4.13 and FourPhonon 1.3, with our own scripts for the force constants", "known_error": "In our test of r²SCAN near 300 K on 44 crystals that are bonded in three dimensions, it lay typically 13% above single crystals' measured values and 50% above polycrystals', and one in ten was off by a factor of 2. None of those was a metal or a magnet, or held hydrogen."}, "notes": ["The crystal is taken as perfectly ordered, and any mixing of its elements on one kind of site, as in a solid solution, would usually lower the conductivity, and greatly if their masses differ widely.", "The conductivity is a mean over directions, for the perfect lattice as it is at 0 K, whether or not that survives to this temperature.", "The force constants were fitted to the forces in 70 randomly displaced supercells, with Born charges found by perturbation theory with PBEsol+U, on the crystal as relaxed in that, with a U of 3.9 eV on Mn.", "The forces are those of the ferromagnetic state that was calculated, at 0 K. Heat that the spins carry is left out, and so is their scattering of phonons. That scattering would lower the lattice's part, above all where the spins are disordered. In our test at 300 K, MnF₂, MnO and MnTe, and NiO and Fe₂O₃ with a U, came out at 0.7 to 1.4 times their measured conductivities, but Cr₂O₃ at 3.4 times.", "The strongest bonds set the cubic forces' share, which says little of a loosely held atom.", "The carriers' medians are weighted by the heat that each mode carries, and that of the free path needn't be the product of the other two. These medians follow whichever modes still carry the heat, so more scattering can raise them.", "Branches are counted from the lowest at each wavevector.", "The phonons' mesh has 245 wavevectors, and a listed mode's share of the heat is that of all its equivalent wavevectors together. The modes nearest Γ also stand for the longer waves that the mesh misses, so their shares, and those of the lowest frequencies, depend on the mesh.", "Tunnelling between branches is in the conductivity, and is left out of the shares of the heat and of the medians.", "The heat capacity and the diffusivity too are the vibrations' alone.", "Wavevectors q are in the reciprocal axes of the conventional cell.", "The remaining notes are on the crystal's structure and ground state.", "In our tests on oxides, the gap in r²SCAN with a U missed measured ones by 0.5 eV on average, and was about as often too wide as too narrow.", "r²SCAN+U can choose the wrong magnetic order, or give one to a crystal that really has none."], "caution": "The crystal's structure or ground state is in some doubt; see the notes after the results.", "structure": {"cell": {"a": 6.666, "b": 7.257, "c": 8.381, "beta": 125.89}, "sites": [["La", "4e", 0.1794, 0.1558, 0.2807], ["Mn", "4e", 0.311, 0.6645, 0.1988], ["O", "4e", 0.1043, 0.6598, 0.6102], ["O", "4e", 0.1821, 0.0015, 0.7525], ["O", "4e", 0.3423, 0.6105, 0.0185], ["O", "4e", 0.394, 0.218, 0.1209]], "relaxed_in": "r²SCAN+U (U = 1.7 eV on Mn)", "starting_structure": "a guess, made by putting other elements into another crystal's structure, and relaxing or resizing it with learned potentials"}, "values": {"conductivity_W_per_m_K": 2.1, "conductivity_by_axis_W_per_m_K": {"a": 2.5, "b": 1.9, "c": 2.2}, "principal_conductivities_W_per_m_K": [1.9, 1.9, 2.5], "isotopically_pure_conductivity_W_per_m_K": 2.1, "conductivity_in_100_nm_grains_W_per_m_K": 1.8, "conductivity_by_axis_within_one_100_nm_grain_W_per_m_K": {"a": 2.2, "b": 1.6, "c": 1.9}, "frequency_below_which_heat_is_carried_in_100_nm_grains_cm-1": {"50%": 58, "90%": 225}, "percent_of_heat_by_the_lowest_three_branches_in_100_nm_grains": 63, "lattice_thermal_diffusivity_mm2_per_s": 0.91, "isochoric_heat_capacity_MJ_per_m3_K": 2.32, "heat_carriers": {"median_free_path_nm": 14, "median_speed_km_per_s": 2.3, "median_lifetime_ps": 4.7, "percent_of_heat_capacity_that_carries_half_the_heat": 0.87}, "frequency_below_which_heat_is_carried_cm-1": {"50%": 52, "90%": 185}, "percent_of_heat_by_frequency_cm-1": {"0 to 50": 46, "50 to 100": 32, "100 to 150": 8, "150 to 200": 4, "200 to 250": 2, "250 to 300": 1, "300 to 350": 2, "over 350": 5}, "percent_of_heat_by_branch": {"1": 28, "2": 25, "3": 16, "4": 3, "5": 2, "6": 2, "7 to 72": 24}, "modes_that_carry_the_most_heat": [{"branch": 3, "at": "q = (0, 1/7, 0)", "equivalent_wavevectors": 2, "frequency_cm-1": 37, "speed_km_per_s": 5.4, "lifetime_ps": 11, "percent_of_heat": 2.7}, {"branch": 3, "at": "q = (1/7, 0, 0)", "equivalent_wavevectors": 2, "frequency_cm-1": 49, "speed_km_per_s": 5.4, "lifetime_ps": 7.6, "percent_of_heat": 2.6}, {"branch": 2, "at": "q = (0, 1/7, 0)", "equivalent_wavevectors": 2, "frequency_cm-1": 19, "speed_km_per_s": 2.9, "lifetime_ps": 36, "percent_of_heat": 2.5}, {"branch": 1, "at": "q = (1/7, 1/7, −1/5)", "equivalent_wavevectors": 4, "frequency_cm-1": 29, "speed_km_per_s": 3.0, "lifetime_ps": 15, "percent_of_heat": 2.5}, {"branch": 1, "at": "q = (1/7, 0, −1/5)", "equivalent_wavevectors": 2, "frequency_cm-1": 25, "speed_km_per_s": 2.8, "lifetime_ps": 24, "percent_of_heat": 2.2}, {"branch": 3, "at": "q = (1/7, 1/7, 0)", "equivalent_wavevectors": 4, "frequency_cm-1": 54, "speed_km_per_s": 4.7, "lifetime_ps": 5.1, "percent_of_heat": 2.1}, {"branch": 1, "at": "q = (0, 1/7, 0)", "equivalent_wavevectors": 2, "frequency_cm-1": 14, "speed_km_per_s": 2.1, "lifetime_ps": 55, "percent_of_heat": 2.1}, {"branch": 3, "at": "q = (1/7, 0, −1/5)", "equivalent_wavevectors": 2, "frequency_cm-1": 49, "speed_km_per_s": 5.5, "lifetime_ps": 5.5, "percent_of_heat": 1.9}], "heat_capacity_weighted_anharmonic_linewidth_percent_of_frequency": 3.2, "cubic_forces_at_classical_thermal_displacements_percent_of_harmonic": 17, "four_phonon_percent_of_heat_carrying_phonons_scattering": 11, "tunnelling_percent_of_conductivity": 18}, "ground_state": {"method": "r²SCAN+U", "program": "dft", "energy_above_hull_meV_per_atom": 61, "magnetic_order": "ferromagnetic", "kind_of_order_is_decided_in_this_method": false}, "notes_on_the_results": {"notes": ["The direction of the lowest principal value lies 12° from the normal to a and b.", "The conductivity would be 11% higher without four-phonon scattering, and unchanged in the relaxation-time approximation.", "Our own correction for the longest sound waves, which phono3py's mesh samples poorly, gives 13% of the conductivity.", "The grains' walls are taken to scatter every phonon. The conductivity in grains includes 0.38 W/(m K) of tunnelling, which was calculated again with the walls' scattering added to the modes' widths. The values by axis within one grain include tunnelling.", "Tunnelling isn't calculated again for the mean values without four-phonon scattering and with one isotope of each element, but is held at 0.38 W/(m K).", "By the fitted force constants, the lowest optical mode at Γ is 68 cm⁻¹, with 74% of its kinetic energy on La and 17% on O; and the lowest mode of the waves that double the cell, at q = (0, 0, 1/2), is 45 cm⁻¹, moving the atoms mostly along a, with 61% of its kinetic energy on La, 23% on O and 15% on Mn. A mode can be low because its atoms are heavy, so these shares needn't show which atom is held most loosely.", "A separate calculation of its harmonic spectrum, by frozen waves, found no imaginary mode at its own wavevectors.", "The remaining notes are on the crystal's structure and ground state.", "The magnetic order is undecided, since the lowest states are too close to rank with confidence.", "The gap depends on the order: in r²SCAN+U and on the same k-points, another state, with opposed spins and no net moment, has a gap that is 0.28 eV wider."]}, "run_times": {"this_property": ["Drawing of randomly displaced supercells: 3 s on 4 vCPUs (AMD EPYC).", "r²SCAN+U single point, 74 runs (spin-polarised): from 27 s (72 atoms, 6 k-points) to 3.0 min (120 atoms, 12 k-points) on 16 vCPUs, summing to 92 min.", "PBEsol+U single point, 4 runs (24 atoms, spin-polarised): from 11 s (16 k-points, light settings) to 20 s (36 k-points) on 4 vCPUs (AMD EPYC), summing to 62 s.", "PBEsol+U single point (24 atoms, 126 k-points, spin-polarised): 21 s on 16 vCPUs (AMD EPYC).", "PBEsol+U search for the lowest filling of the orbitals, 2 runs (24 atoms, 8 k-points, spin-polarised, light settings): 12 to 35 s each on 4 vCPUs (AMD EPYC).", "PBEsol+U relaxation (24 atoms, 36 k-points, spin-polarised, 6 steps): 20 s on 16 vCPUs (AMD EPYC).", "PBEsol+U single point with band energies, 3 runs (24 atoms, 126 k-points, spin-polarised): from 18 s (bands at 14 k-points) to 31 s (bands at 79 k-points) on 16 vCPUs (AMD EPYC), summing to 69 s.", "PBEsol+U DFPT permittivity and Born charges with their ground state (24 atoms, 72 k-points, further k-points of its own for the field's response, spin-polarised): 2.2 min on 16 vCPUs (AMD EPYC).", "phono3py and FourPhonon, phonon Boltzmann transport with three-phonon scattering and randomly sampled four-phonon processes, after a fit of force constants to given forces (24 atoms, 245 three-phonon q-points): 7.3 min on 16 vCPUs (AMD EPYC).", "Together these used 28 vCPU-hours."]}}